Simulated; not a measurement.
{"formula": "Sr2IrCuAl4", "space_group": "Amm2", "property": "Bader charges", "method": {"name": "r²SCAN, with Bader's analysis of the density", "program": "our DFT code", "known_error": "In our tests on over 100 crystals, our DFT code's and VASP's mean charges of an element differed by 0.01 e in the median, and by about 0.3 e at most, in perchlorates, where our DFT code's match a calculation with all the electrons."}, "notes": ["Sites are numbered by element in the order of the structure's list, and are given only where an element's atoms differ by 0.05 e or more.", "A Bader charge is not an oxidation state: in a salt it's usually smaller, and in an alloy it also counts how the atoms share the space.", "Our own script averages the atoms' charges, and gives any maximum of the density on a bond between two like atoms of a non-metal or metalloid to those atoms.", "Electrons between the atoms, as in an electride, count as an atom's unless the density has a maximum there.", "The values leave out spin–orbit coupling."], "values": {"mean_charges_e": {"Sr": 1.33, "Ir": -4.2, "Cu": -2.37, "Al": 0.98}, "charges_of_unlike_sites_e": {"Al1": 1.16, "Al2": 0.79}, "mean_basin_volumes_Å3": {"Sr": 20.4, "Ir": 40.7, "Cu": 27.8, "Al": 16.3}}, "structure": {"cell": {"a": 7.276, "b": 4.17, "c": 11.504}, "sites": [["Sr", "2a", 0, 0, 0], ["Sr", "2b", 0.5, 0, 0.0938], ["Ir", "2a", 0, 0, 0.2682], ["Cu", "2b", 0.5, 0, 0.8225], ["Al", "4c", 0.1877, 0, 0.7303], ["Al", "4c", 0.3126, 0, 0.3665]], "relaxed_in": "r²SCAN", "starting_structure": "a calculated one from the Open Quantum Materials Database"}, "ground_state": {"method": "r²SCAN", "program": "our DFT code", "energy_above_hull_meV_per_atom": 4, "magnetic_order": "none"}, "run_times": {"this_property": ["Our DFT code, r²SCAN single point with Bader charges (8 atoms, 540 k-points): 36 s on 4 vCPUs (AMD EPYC)."]}}